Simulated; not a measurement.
{"formula": "KPO3NH3", "space_group": "P2_1/c", "property": "Seebeck coefficient against doping and temperature", "of": {"carriers": "holes"}, "method": {"name": "Boltzmann equation at a constant relaxation time, on r²SCAN's bands with spin–orbit coupling", "program": "The DFT code and BoltzTraP2 26.3.1", "known_error": "In our only tests with gaps over 1 eV in r²SCAN, on three oxides and TiCoSb, whose gaps reach 2.2 eV, it fell short of all 14 measured coefficients, typically by a third. Our checks add no k-points between the lines that a note describes, so a value can occasionally be off by several times what they show, above all where many bands cross near an edge, as in a supercell."}, "notes": ["Each mass is that of one parabolic band with as many holes and the same conductivity or Seebeck coefficient.", "The values without an axis are for grains of all orientations side by side. In so low a symmetry the axes are the conductivity's principal ones, which are found anew at each doping and temperature.", "While one sign of carrier conducts, the coefficient depends on how the relaxation time changes with energy, and not on its length. The second set of values has scattering in proportion to the density of states, which in doped crystals missed measurements by more, nearly always falling short, and sometimes had the wrong sign.", "Doping only moves the Fermi level in the static crystal's bands, which is crude at 10²¹ per cm³. Phonon drag and polarons are left out, and whether the crystal can be so doped or so heated isn't calculated.", "The remaining notes are on the crystal's structure and ground state.", "The gap in r²SCAN is typically 20 to 30% too narrow, by our tests."], "caution": "Some of these results are doubtful; see the notes after them.", "values": {"net_doping_per_cm3": [1e+18, 1e+19, 1e+20, 1e+21], "seebeck_coefficient_microvolt_per_K": {"300 K": [804, 605, 407, 211], "600 K": [837, 638, 440, 238], "900 K": [843, 645, 446, 244]}, "seebeck_coefficient_with_scattering_by_density_of_states_microvolt_per_K": {"300 K": [747, 549, 351, 155], "600 K": [807, 608, 410, 209], "900 K": [825, 626, 428, 226]}, "seebeck_coefficient_by_axis_microvolt_per_K": {"best conducting": {"300 K": [808, 610, 412, 216], "600 K": [838, 640, 441, 240], "900 K": [844, 646, 447, 245]}, "second": {"300 K": [null, null, null, null], "600 K": [null, null, null, null], "900 K": [null, null, null, null]}, "third": {"300 K": [800, 601, 403, 208], "600 K": [834, 636, 437, 236], "900 K": [842, 643, 445, 243]}}, "conductivity_over_relaxation_time_1e18_per_ohm_m_s": {"300 K": [0.00059, 0.0059, 0.058, 0.51], "600 K": [0.00028, 0.0028, 0.028, 0.26], "900 K": [0.00019, 0.0019, 0.019, 0.18]}, "conductivity_over_relaxation_time_by_axis_1e18_per_ohm_m_s": {"best conducting": {"300 K": [0.00093, 0.0093, 0.092, 0.83], "600 K": [0.00046, 0.0046, 0.046, 0.43], "900 K": [0.00031, 0.0031, 0.031, 0.29]}, "second": {"300 K": [null, null, null, null], "600 K": [null, null, null, null], "900 K": [null, null, null, null]}, "third": {"300 K": [0.00032, 0.0032, 0.031, 0.28], "600 K": [0.00015, 0.0015, 0.015, 0.14], "900 K": [9.9e-05, 0.00098, 0.0098, 0.092]}}, "fermi_level_below_the_valence_band_top_eV": {"300 K": [-0.2, -0.14, -0.08, -0.02], "600 K": [-0.45, -0.33, -0.21, -0.09], "900 K": [-0.7, -0.52, -0.34, -0.16]}, "conductivity_mass_in_electron_masses": {"300 K": [48, 48, 49, 55], "600 K": [100, 100, 100, 110], "900 K": [150, 150, 150, 160]}, "seebeck_mass_in_electron_masses": {"300 K": [11, 11, 11, 11], "600 K": [7.1, 7.1, 7.1, 6.6], "900 K": [5.0, 5.0, 5.0, 4.6]}, "highest_power_factor_over_relaxation_time_1e10_W_per_m_K2_s": {"300 K": 2.3, "600 K": 1.5, "900 K": 1.1}, "doping_at_that_power_factor_per_cm3": {"300 K": 1e+21, "600 K": 1e+21, "900 K": 1e+21}, "seebeck_coefficient_at_that_power_factor_microvolt_per_K": {"300 K": 211, "600 K": 238, "900 K": 244}, "gap_of_these_bands_eV": 5.39}, "structure": {"cell": {"a": 6.118, "b": 6.878, "c": 11.872, "beta": 120.42}, "sites": [["K", "4e", 0.0386, 0.0114, 0.2901], ["P", "4e", 0.34, 0.6588, 0.5889], ["O", "4e", 0.1406, 0.7041, 0.4491], ["O", "4e", 0.2698, 0.7155, 0.6896], ["O", "4e", 0.3908, 0.205, 0.8752], ["N", "4e", 0.3354, 0.103, 0.0901], ["H", "4e", 0.1613, 0.1514, 0.0755], ["H", "4e", 0.3566, 0.1525, 0.0133], ["H", "4e", 0.4798, 0.1638, 0.1763]], "relaxed_in": "r²SCAN", "starting_structure": "a calculated one from the Materials Project"}, "ground_state": {"method": "r²SCAN", "program": "dft", "energy_above_hull_meV_per_atom": 0, "magnetic_order": "none"}, "notes_on_the_results": {"notes": ["The holes are so heavy that they may hop rather than move in bands, which the calculation assumes.", "The bands have a gap of 5.39 eV, against a gap of 5.39 eV without spin–orbit coupling.", "Within 0.3 eV of their top, the valence bands have maxima at the zone-boundary point k = (0.5, 0, 0) (one valley), at the zone-boundary point k = (0.5, 0.5, 0) (one valley, 0.04 eV lower), at the zone-boundary point k = (0.5, 0, 0) (one valley, 0.05 eV lower) and at the zone-boundary point k = (0.5, 0.5, 0) (one valley, 0.06 eV lower). Here k is in the reciprocal axes of the conventional cell. Valleys with a barrier of under 15 meV between them count as one. Where two bands cross, the interpolation can make the crossing look like a valley.", "The sums count the calculated bands' states within 1.2 eV of the band edges, with BoltzTraP2's limit on the Fermi function's argument (fd._FD_XMAX) set to 60. For the second set, our script finds the mean squared velocity at each energy in bins of 0.005 meV, on up to eight randomly shifted k-meshes.", "BoltzTraP2 interpolated the bands from 330 k-points that symmetry leaves distinct, and misses further points near the edges by about 1 meV. The crystal's lattice planes lie up to 10.2 Å apart, so each k-point near a band edge was put on a line of 12 across the zone, at right angles to those planes. As a check, the sums were repeated with lines of half as many, and with a Fourier series that is smoother from one line to the next, each time with other random shifts. That changes the given tables of Seebeck coefficients and conductivities by 3% or less, with a coefficient's size taken as at least 86 μV/K and at most 500. Any that it changes by over 5%, or doesn't give, is null, as is an axis's coefficient wherever its conductivity is. So is any mass or power factor that rests on one, or itself changes by over 10%, or whose best doping isn't settled.", "The highest power factor is sought among the dopings of 10¹⁷ to 10²¹ per cm³ that give the coefficient the carriers' own sign, and leave the Fermi level within 0.5 eV of the gap. At 300, 600 and 900 K it is still rising at one of those limits.", "The remaining notes are on the crystal's structure and ground state.", "Learned potentials relaxed some other structures of this formula and put them higher, and DFT didn't calculate them, so one may still be lower."]}, "run_times": {"this_property": ["r²SCAN+SOC single point with band energies, 3 runs (36 atoms, 24 k-points): from 17 s (bands at 32 k-points) to 49 s (bands at 47 k-points) on 16 vCPUs, summing to 1.7 min.", "r²SCAN+SOC single point with band energies (36 atoms, 24 k-points, bands at 206 k-points): 19 min on 16 vCPUs (Intel Xeon).", "BoltzTraP2, band interpolation and Boltzmann transport, 3 runs (36 atoms, 14 bands): from 16 s (234 irreducible k-points) to 19 s (330 irreducible k-points) on 4 vCPUs (AMD EPYC), summing to 52 s.", "BoltzTraP2, band interpolation and search for valleys (36 atoms, 14 bands, 130 irreducible k-points): 2 s on 4 vCPUs (AMD EPYC).", "Together these used 5.7 vCPU-hours."]}}